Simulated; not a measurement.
{"formula": "SrCl2", "space_group": "Fm-3m", "property": "relaxed structure and ground state", "method": {"name": "SCAN", "program": "VASP 6.6.1", "in_general": "The crystal is relaxed with density functional theory in VASP, a plane-wave PAW code, using SCAN, a meta-GGA functional, with spin. DFT starts from a learned potential's guess (PET-MAD or PET-OMat) where that lies near the starting structure, and from the starting structure too where the guess goes far. A few collinear magnetic orders are tried wherever a moment survives, and the relaxation keeps the starting symmetry unless such an order lowers it. All this is at 0 K, for perfectly ordered crystals, without zero-point energy, spin–orbit coupling, a Hubbard U or long-range dispersion forces. VASP gives the energies, forces and stresses, and our own optimiser moves the atoms and the cell, with the stress corrected for the finite cutoff."}, "values": {"volume_Å3_per_atom": 27.88, "density_g_per_cm3": 3.15, "formation_energy_eV_per_atom": -2.846, "band_gap_eV": 5.88, "least_direct_gap_eV": 5.92, "magnetic_order": "none"}, "structure": {"cell": {"a": 6.942}, "sites": [["Sr", "4a", 0, 0, 0], ["Cl", "8c", 0.25, 0.25, 0.25]], "relaxed_in": "SCAN", "starting_structure": "a measured one from the Crystallography Open Database", "before_relaxation": {"space_group": "Fm-3m", "cell": {"a": 6.971}, "sites": [["Sr", "4a", 0, 0, 0], ["Cl", "8c", 0.25, 0.25, 0.25]]}}, "measured": ["Measured at an unlisted temperature: a = 6.971 Å (Brauer and Müller, Zeitschrift für anorganische und allgemeine Chemie 295, 218, 1958; COD 1541509). The relaxed volume is 1.2% smaller."], "notes_on_the_results": {"notes": ["Relaxed SrCl₂: space group Fm-3m, 3 atoms in the primitive cell, 27.88 Å³ per atom, 3.15 g/cm³", "Neighbours: Sr has 8 Cl at 3.01 Å [SrCl₈ cube]. Cl has 4 Sr at 3.01 Å.", "Formation energy: −2.846 eV per atom, from fcc Sr (space group Fm-3m, ferromagnetic in SCAN, unlike the real metal) and Cl₂ molecules.", "Magnetism: no moments survive from a start with parallel spins.", "Band gap (SCAN): 5.88 eV, indirect, from X to Γ. The least direct gap is 5.92 eV, at X."]}, "run_times": {"this_calculation": ["VASP, SCAN single point, 2 runs (3 atoms): 28 s (4×4×4 k-mesh, spin-polarised, light settings) and 56 s (6×6×6 k-mesh) on 4 vCPUs (Intel Xeon).", "The learned potential PET-OMat, finite-difference Hessian to precondition DFT's relaxation (3 atoms): 8 s on 4 vCPUs (AMD EPYC).", "VASP, SCAN relaxation (3 atoms, 4×4×4 k-mesh, 2 steps): 48 s on 4 vCPUs (Intel Xeon).", "VASP, SCAN single point with band energies (3 atoms, 5×5×5 k-mesh, bands at 65 k-points): 1.7 min on 4 vCPUs (Intel Xeon).", "Together these used 16 vCPU-minutes."]}}